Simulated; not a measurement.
{"formula": "ScCu2Au", "space_group": "I4/mmm", "property": "relaxed structure and formation energy", "method": {"name": "r²SCAN", "program": "our DFT code", "known_error": "On alloys and other crystals with few anions or none in our tests, it missed measured formation enthalpies by 0.05 eV per atom and volumes by 1.5% on average. Its competing phases and elements may have used any of our builds. Put on one zero, their energies agreed within 0.13 meV per atom in nine of ten, but about one magnetic run in fifty ended in another state."}, "notes": ["A learned potential took the relaxation's first steps, and DFT finished it. No distortion of lower symmetry was looked for, except any that an order of spins or orbitals brings, so the crystal may be unstable against one.", "The values with spin–orbit coupling rest on a further run, with no atom moved. All the others leave it out. In our tests on six compounds, our DFT code and VASP differed by 0.01 eV per atom on average in the coupling's effect on the formation energy.", "The hull is built from a list of measured and predicted phases of these elements, in the same method. Most of those were relaxed by a learned potential and then loosely by DFT, which in a few left the potential's cell as it was.", "In our tests the cohesive energies of 22 transition metals missed by 0.4 eV per atom on average, and a compound carries its elements' errors in proportion.", "The states at the Fermi level are averaged over about 0.1 eV.", "The formation energy is relative to hcp Sc (ferromagnetic in r²SCAN, unlike the real metal; the moments lower that metal by about 40 meV per Sc atom), fcc Cu and fcc Au.", "Our list of phases has no other structure of this formula, so none was compared."], "structure": {"cell": {"a": 4.013, "c": 7.505}, "sites": [["Sc", "2a", 0, 0, 0], ["Cu", "4d", 0, 0.5, 0.25], ["Au", "2b", 0, 0, 0.5]], "relaxed_in": "r²SCAN", "before_relaxation": {"source": "a calculated one from the Alexandria database", "space_group": "I4/mmm", "cell": {"a": 4.056, "c": 7.592}, "sites": [["Sc", "2a", 0, 0, 0], ["Cu", "4d", 0, 0.5, 0.25], ["Au", "2b", 0, 0, 0.5]]}}, "values": {"formation_energy_eV_per_atom": -0.376, "energy_above_hull_meV_per_atom": 85, "cohesive_energy_eV_per_atom": 4.19, "band_gap_eV": 0.0, "states_at_fermi_level_per_eV_per_atom": 0.36, "unenhanced_sommerfeld_coefficient_mJ_per_K2_per_mol_of_atoms": 0.86, "density_g_per_cm3": 10.14, "volume_Å3_per_atom": 15.11, "magnetic_order": "none", "formation_energy_with_spin_orbit_eV_per_atom": -0.396, "band_gap_with_spin_orbit_eV": 0.0, "states_at_fermi_level_with_spin_orbit_per_eV_per_atom": 0.36, "dimensions_of_bonding": 3, "is_polar": false, "nearest_neighbours_Å": {"Cu–Au": 2.75, "Sc–Cu": 2.75}, "neighbours": {"Sc": "8 Cu at 2.75 Å and 4 Au at 2.84 Å [cuboctahedron]", "Cu": "4 Sc at 2.75 Å, 4 Au at 2.75 Å and 4 Cu at 2.84 Å [cuboctahedron]", "Au": "8 Cu at 2.75 Å and 4 Sc at 2.84 Å [cuboctahedron]"}, "lowest_mixture_of_other_formulas": [{"formula": "ScCu4Au", "space_group": "F-43m", "share_of_atoms": 0.75, "formation_energy_eV_per_atom": -0.328, "structure_is_from": "OQMD"}, {"formula": "ScAu", "space_group": "Cmcm", "share_of_atoms": 0.25, "formation_energy_eV_per_atom": -0.86, "structure_is_by_analogy": true}], "energy_above_that_mixture_meV_per_atom": 85}, "notes_on_the_results": {"notes": ["The ScAu in the mixture lies 5 meV per atom below a measured form, which is in space group Pm-3m (COD 1510291).", "No lower state came from starting with parallel or opposed spins."]}, "run_times": {"relaxation_and_ground_state": ["The learned potential PET-MAD, first guess at the structure, which DFT may not use (4 atoms): 11 s on 4 vCPUs (Intel Xeon).", "Our DFT code, r²SCAN single point, 8 runs: from 6 s (4 atoms, 147 k-points, spin-polarised) to 35 s (8 atoms, 288 k-points, spin-polarised, light settings) on 4 vCPUs (Intel Xeon), summing to 2.1 min.", "Our DFT code, r²SCAN relaxation (4 atoms, 600 k-points, 6 steps): 11 s on 4 vCPUs (Intel Xeon).", "Our DFT code, r²SCAN relaxation (4 atoms, 3,456 k-points, 5 steps): 15 s on 16 vCPUs (Intel Xeon).", "Our DFT code, r²SCAN single point with band energies (4 atoms, 800 k-points, bands at 301 k-points): 8 s on 4 vCPUs (Intel Xeon).", "Our DFT code, r²SCAN single point with density of states (4 atoms, 14×14×14 k-mesh): 12 s on 4 vCPUs (Intel Xeon).", "Our DFT code, r²SCAN+SOC single point with density of states (4 atoms, 14×14×14 k-mesh): 22 s on 16 vCPUs (Intel Xeon).", "Together these used 21 vCPU-minutes."]}}